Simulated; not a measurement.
{"formula": "Rb2MnZr3O8", "space_group": "R3m", "property": "relaxed structure and formation energy", "method": {"name": "r²SCAN+U (U = 1.7 eV on Mn)", "program": "dft", "known_error": "On oxides and halides with a U in our tests, it missed measured formation enthalpies by 0.03 eV per atom and volumes by 1% on average. Its competing phases and elements may have used any of our builds. Put on one zero, their energies agreed within 0.13 meV per atom in nine of ten, but about one magnetic run in fifty ended in another state."}, "notes": ["A learned potential took the relaxation's first steps, and DFT finished it. No distortion of lower symmetry was looked for, except any that an order of spins or orbitals brings, so the crystal may be unstable against one.", "The hull is built from a list of measured and predicted phases of these elements, in the same method. Most of those were relaxed by a learned potential and then loosely by DFT, which in a few left the potential's cell as it was.", "The energies of the metals with a U, and of O₂, F₂ and Cl₂, each have a shift that is fitted to measured formation enthalpies.", "A label such as Rb1 counts that element's sites, in the structure's order.", "The formation energy is relative to bcc Rb, Mn's fitted energy, ω-Zr (not its usual form) and O₂'s fitted energy.", "Our list of phases has no other structure of this formula, so none was compared.", "Its gap is called direct or indirect in the zone of the magnetic cell, which is twice as large as the crystal's primitive cell and folds its bands.", "In our tests on oxides of divalent Mn or Ni, the gap in r²SCAN with a U was mostly too narrow, by up to 1.8 eV.", "r²SCAN+U can choose the wrong magnetic order, or give one to a crystal that really has none."], "structure": {"cell": {"a": 6.483, "c": 20.417}, "sites": [["Rb", "3a", 0, 0, 0], ["Rb", "3a", 0, 0, 0.3541], ["Mn", "3a", 0, 0, 0.5206], ["Zr", "9b", 0.1664, 0.8336, 0.8338], ["O", "3a", 0, 0, 0.2193], ["O", "3a", 0, 0, 0.7831], ["O", "9b", 0.1585, 0.8415, 0.1179], ["O", "9b", 0.1781, 0.8219, 0.5541]], "relaxed_in": "r²SCAN+U (U = 1.7 eV on Mn)", "before_relaxation": {"source": "a calculated one from the Alexandria database", "space_group": "R3m", "cell": {"a": 6.553, "c": 20.643}, "sites": [["Rb", "3a", 0, 0, 0], ["Rb", "3a", 0, 0, 0.3542], ["Mn", "3a", 0, 0, 0.5198], ["Zr", "9b", 0.1663, 0.8337, 0.8341], ["O", "3a", 0, 0, 0.2199], ["O", "3a", 0, 0, 0.783], ["O", "9b", 0.1588, 0.8412, 0.1177], ["O", "9b", 0.178, 0.822, 0.5546]]}}, "values": {"formation_energy_eV_per_atom": -3.063, "energy_above_hull_meV_per_atom": 58, "band_gap_eV": 3.21, "gap_is_direct": true, "least_direct_gap_eV": 3.21, "density_g_per_cm3": 4.21, "volume_Å3_per_atom": 17.69, "magnetic_order": "antiferromagnetic", "kind_of_order_is_decided_in_this_method": true, "net_moment_μB_per_formula_unit": 0.0, "dimensions_of_bonding": 3, "is_polar": true, "nearest_neighbours_Å": {"Zr–O": 2.09, "Mn–O": 2.11, "Rb–O": 2.75}, "neighbours": {"Rb1": "6 O (3 at 2.88 and 3 at 2.99 Å)", "Rb2": "4 O (1 at 2.75 and 3 at 2.79 Å) [RbO₄, with angles of 75 and 135°]", "Mn": "6 O (3 at 2.11 and 3 at 2.42 Å) [MnO₆ octahedron, uneven bonds, angles 79 to 110°]", "Zr": "6 O at 2.09 to 2.16 Å [ZrO₆ octahedron, angles 80 to 100°]", "O1": "3 Zr at 2.16 Å and 1 Rb at 2.75 Å", "O2": "3 Zr at 2.14 Å", "O3": "2 Zr at 2.09 Å (102° apart), 1 Mn at 2.42 Å and 2 Rb at 2.79 and 2.99 Å", "O4": "1 Mn at 2.11 Å, 2 Zr at 2.11 Å and 1 Rb at 2.88 Å"}, "shortest_distances_of_other_pairs_Å": {"Zr–Zr": 3.24, "Mn–Zr": 3.27, "Rb–Mn": 3.4, "Rb–Rb": 3.77, "Rb–Zr": 3.87}, "lowest_mixture_of_other_formulas": [{"formula": "Rb4Zr5O12", "space_group": "P-3m1", "share_of_atoms": 0.75, "formation_energy_eV_per_atom": -3.237, "structure_is_by_analogy": true}, {"formula": "MnO", "space_group": "Fm-3m", "share_of_atoms": 0.143, "formation_energy_eV_per_atom": -1.97, "structure_is_from": "the Materials Project"}, {"formula": "ZrO2", "space_group": "P2_1/c", "share_of_atoms": 0.107, "formation_energy_eV_per_atom": -3.841, "structure_is_from": "the Materials Project"}], "energy_above_that_mixture_meV_per_atom": 58}, "notes_on_the_results": {"notes": ["The lowest orders that were compared lie within 1 meV per magnetic atom of each other, so in this method the crystal would order only below about 10 K, if at all, unless other pairs of spins couple more strongly.", "Through its 6 O, Mn shares edges with 6 Zr. Through its 6 O, Zr shares edges with 2 Mn and 4 Zr. That count leaves out Rb.", "Occupations of the d shells' natural orbitals, out of 1 for each spin, with U = 1.7 eV on Mn: Mn, majority 1.00 × 2, 0.99 × 3 and minority 0.09 × 2, 0.03 × 3."]}, "run_times": {"relaxation_and_ground_state": ["The learned potential PET-OMat, first guess at the structure, which DFT may not use (14 atoms): 11 s on 4 vCPUs (AMD EPYC).", "r²SCAN+U single point, 4 runs (spin-polarised): from 16 s (14 atoms, 50 k-points, light settings) to 28 s (28 atoms, 25 k-points, light settings) on 4 vCPUs (Intel Xeon), summing to 82 s.", "r²SCAN+U single point, 5 runs (spin-polarised): from 6 s (14 atoms, 196 k-points) to 50 s (28 atoms, 100 k-points) on 16 vCPUs, summing to 1.7 min.", "r²SCAN+U relaxation (14 atoms, 50 k-points, spin-polarised, 6 steps): 17 s on 16 vCPUs (Intel Xeon).", "r²SCAN+U single point with band energies, 2 runs (28 atoms, 100 k-points, spin-polarised): 30 s (bands at 17 k-points) and 38 s (bands at 51 k-points) on 16 vCPUs (AMD EPYC).", "Together these used 57 vCPU-minutes."]}}